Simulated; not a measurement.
{"formula": "Na2InGaBr4", "space_group": "P2/m", "property": "refractive index and optical absorption", "method": {"name": "r²SCAN+rVV10 by independent particles, moved to HSE06's gap, without excitons, local fields, phonons or spin–orbit coupling", "program": "dft", "known_error": "In our tests on 54 crystals with direct gaps over 1.2 eV, it missed the refractive index measured below the gap by 3% on average, while Abbe numbers were about a quarter too high, and absorption near the edge was often only half the measured."}, "notes": ["The onsets share the error of HSE06's gap. In our tests on 31 oxides and halides of Zn, Cd, Ga, In, Ge, Sn or Sb, HSE06's gap was nearly always narrower than the measured one, by 0.55 eV on average.", "Coordinates of k are in the reciprocal axes of the conventional cell.", "The remaining notes are on the crystal's structure and ground state.", "The gap of a halide in r²SCAN+rVV10 is typically 25 to 35% too narrow, by our tests."], "structure": {"cell": {"a": 7.422, "b": 4.268, "c": 7.775, "beta": 108.42}, "sites": [["Na", "1a", 0, 0, 0], ["Na", "1e", 0.5, 0.5, 0], ["In", "1f", 0, 0.5, 0.5], ["Ga", "1g", 0.5, 0, 0.5], ["Br", "2m", 0.267, 0, 0.78], ["Br", "2n", 0.2495, 0.5, 0.227]], "relaxed_in": "r²SCAN+rVV10", "starting_structure": "a calculated one from the Alexandria database"}, "values": {"refractive_index_at_long_wavelengths": 2.05, "electronic_permittivity": 4.2, "refractive_index_at_589_nm": 2.15, "refractive_index_at_589_nm_by_polarisation": {"along a": 2.12, "along b": 2.13, "perpendicular to the ab plane": 2.2}, "birefringence_at_long_wavelengths": 0.063, "birefringence_at_589_nm": 0.074, "abbe_number": 14, "onset_of_direct_absorption_at_1_per_μm_eV": 3.32, "onset_above_band_gap_eV": 0.31, "onset_of_direct_absorption_at_10_per_μm_eV": 3.78, "direct_absorption_at_589_nm_per_μm": 0, "efficiency_of_an_ideal_solar_cell_0.5_μm_thick_by_direct_absorption_percent": 1.9}, "ground_state": {"method": "r²SCAN+rVV10", "program": "dft", "energy_above_hull_meV_per_atom": 90, "magnetic_order": "none"}, "notes_on_the_results": {"notes": ["Every transition is moved up by 0.43 eV, which makes the least direct gap 3.20 eV, as in HSE06. The band gap in HSE06 is 3.01 eV, and without phonons nothing is absorbed between the two.", "The transition across r²SCAN+rVV10's least direct gap, at the zone-boundary point k = (0, 0, 0.5), is allowed: its Kane energy 2|p|²/m is 1.73 eV, as a mean over polarisations.", "Some polarisation reaches 1 per μm at 3.22 eV, and at 3.71 eV all of them do, a spread of 0.50 eV. The first polarisation lies perpendicular to the ab plane and the last along b, 90° apart.", "Up to 10 eV, the mean ε₂, smoothed by 0.1 eV, has peaks of 9.6 at 5.7 eV, 5.1 at 7.1 eV and 3.9 at 8.8 eV.", "Sunlight (AM1.5G) offers 1.8 mA/cm² above the band gap of 3.01 eV, of which a film 500 nm thick on a mirror, with no reflection at its front, absorbs 0.8 by direct transitions. With only the radiative loss of a perfect absorber with that gap, a film's efficiency would be 1.9%."]}, "run_times": {"this_property": ["HSE06 single point with band energies (8 atoms, 48 k-points, bands at 4 k-points): 17 s on 16 vCPUs (Intel Xeon).", "r²SCAN+rVV10 single point with independent-particle optics (8 atoms, 80 k-points, 78 bands, k·p interpolation between the k-points): 62 s on 4 vCPUs (Intel Xeon).", "r²SCAN+rVV10 single point with independent-particle optics (8 atoms, 80 k-points, 1 k-point for the optics, 18 empty bands): 27 s on 4 vCPUs (Intel Xeon).", "Together these used 10 vCPU-minutes."]}}